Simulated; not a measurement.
{"formula": "AlPuO3", "space_group": "Pm-3m", "property": "magnetic ground state among collinear orders", "method": {"name": "r²SCAN", "program": "dft", "known_error": "On compounds of Ce, Yb and the actinides in our tests, it told rightly whether a magnet has a net moment or is an antiferromagnet in 29 of 41, and gave moments to 30 of 43 that have no magnetic order."}, "notes": ["The moments are spins alone, and a site's is that within a sphere whose radius is about 0.4 of its atom's shortest bond.", "The values with spin–orbit coupling rest on a further run, with no atom moved and the spins started along c. All the others leave it out. A small change in an actinide's spin doesn't show that the coupling matters little.", "A partly filled 5f shell has several states in r²SCAN, and a calculation can end in one that is up to 0.1 eV per atom above the lowest, with another gap and another ranking of the magnetic orders.", "The moments on plutonium are the spins alone, without the orbital moment, which opposes the spin and is usually as large or larger. The real moments on plutonium, and their order, may be quite different, or they may vanish. With five 5f electrons plutonium's real moment is about 1 μB at most, and with six it is zero, so a larger spin here doesn't mean a larger real moment.", "r²SCAN puts the filled 5f levels of plutonium too high and the empty ones too low, so the real gap may be much wider than r²SCAN's, as it was by 1.5 to 2 eV in our tests of three dioxides."], "caution": "Some of these results are doubtful; see the notes after them.", "structure": {"cell": {"a": 3.745}, "sites": [["Al", "1a", 0, 0, 0], ["Pu", "1b", 0.5, 0.5, 0.5], ["O", "3d", 0.5, 0, 0]], "relaxed_in": "r²SCAN", "starting_structure": "a calculated one from the Open Quantum Materials Database"}, "values": {"magnetic_order": "antiferromagnetic", "kind_of_order_is_decided_in_this_method": true, "net_moment_μB_per_formula_unit": 0.0, "site_moments_μB": {"Pu": [4.65, -4.65]}, "with_spin_orbit": {"sizes_of_spin_moments_μB": {"Pu": 4.48}}, "without_it_on_the_same_k_points": {"sizes_of_spin_moments_μB": {"Pu": 4.65}}, "list_of_orders_from_another_structure_or_filling": [{"order": "the ground state's order (spins opposed in all of the Pu–Pu pairs at 3.72 Å, all at 3.79 Å, none at 5.26 Å and none at 5.31 Å)", "energy_meV_per_magnetic_atom": -3.2}, {"order": "parallel spins", "energy_meV_per_magnetic_atom": 0}, {"order": "spins opposed in half of the Pu–Pu pairs at 3.72 Å, all at 3.79 Å, all at 5.26 Å and half at 5.31 Å", "energy_meV_per_magnetic_atom": 3.7}, {"order": "spins opposed in half of the Pu–Pu pairs at 3.72 Å, none at 3.79 Å, all at 5.26 Å and half at 5.31 Å", "energy_meV_per_magnetic_atom": 4.5}]}, "ground_state": {"method": "r²SCAN", "program": "dft", "energy_above_hull_meV_per_atom": 23}, "notes_on_the_results": {"notes": ["By their coarse meshes of k-points, the list's energies can be several meV off.", "The runs in the list of orders had another structure, spin state or filling of the orbitals than the ground state, so their energies don't measure the coupling of its spins.", "The crystal lies 23 meV per atom above another structure of this formula, one built by analogy in space group Pnma.", "Spins are opposed in all of the Pu–Pu pairs at 3.74 Å and in none at 5.30 Å. The spins form alternating (111) layers, 2.2 Å apart. The pairs that O bridges at over 140° are Pu–O–Pu at 5.30 Å (180°), all parallel.", "This is the lowest state found from 19 collinear starts. The list's distances and energies, per Pu, are from rougher runs with fewer k-points, on one structure close to the final one. With the two compared states relaxed and with the full k-points, this state lies 3.6 meV per Pu below parallel spins. The list leaves out further states, from +155 up.", "Parallel spins gain 152 meV per Pu on leaving the crystal's symmetry, under which the electrons share a degenerate level's orbitals equally. That comes from filling some of those orbitals rather than others, together with the distortion, and mostly from the filling if the atoms hardly move. The comparison of the orders allows for it.", "Spin–orbit coupling, which the search of orders leaves out, splits an f shell's levels by itself, so the real crystal may gain nothing by distorting.", "A distortion to a lower symmetry strains the crystal by up to 1.2%, which is averaged out in the structure that is given. Before that averaging, Pu has 12 O (4 at 2.63 and 8 at 2.66 Å)."]}}